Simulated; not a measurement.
{"formula": "Pd4Sb", "space_group": "I4/m", "property": "optical response and colour of a metal", "method": {"name": "r²SCAN", "program": "dft", "known_error": "In our tests on 21 metals, its reflectance near 633 nm missed the measured one by 4 percentage points in the median, but by 19 to 28 in copper, TiN and AuAl₂, and in an earlier test by 38 in VN."}, "notes": ["The spectrum is that of independent particles, without local fields or spin–orbit coupling. The free electrons' damping isn't calculated, but taken as 0.1 eV. The transitions between bands are smeared by 0.1 eV, and their lifetimes, which would smooth peaks and dips, are left out.", "A reflectance is a flat surface's at normal incidence, and the colour is that of its mirror reflection in daylight. They and ε are means over polarisations. The film is free-standing and has that mean ε, and the sunlight is AM1.5G. The sphere is far smaller than the wavelength, and a value for a range is a mean over photon energy.", "The lowest plasmon is taken as the first energy at which ε₁ rises through zero with an ε₂ under 2, or under 5 if that zero is sharp."], "values": {"unscreened_plasma_energy_of_free_electrons_eV": 5.86, "least_unscreened_plasma_energy_over_polarisations_eV": 5.72, "polarisation_of_plasmon_and_onset": "none, as they are those of the mean ε", "lowest_plasmon_eV": null, "interband_onset_eV": null, "reflectance_percent": {"450 nm": 49, "550 nm": 57, "633 nm": 59, "650 nm": 60}, "permittivity_at_633_nm": {"ε1": -6.5, "ε2": 16}, "interband_ε2": {"0.5 eV": 78, "0.75 eV": 36, "1 eV": 24, "1.25 eV": 21, "1.5 eV": 18, "2 eV": 15, "3 eV": 9.3, "5 eV": 6.1}, "plasmonic_quality_−ε1/ε2_at_633_nm": 0.41, "colour_CIELAB": {"L*": 80, "a*": -1, "b*": 8, "C*": 8}, "sunlight_absorbed_by_an_opaque_piece_percent": 35, "daylight_through_a_10_nm_film_percent": 30, "width_of_hyperbolic_range_eV": 0.0, "absorption_of_a_small_sphere_in_water_um2_per_um3": {"400 to 700 nm": 22, "700 to 1350 nm": 5.5}, "mean_interband_ε2_from_800_to_2500_nm": 31}, "structure": {"cell": {"a": 6.165, "c": 4.192}, "sites": [["Pd", "8h", 0.1972, 0.394, 0], ["Sb", "2a", 0, 0, 0]], "relaxed_in": "r²SCAN", "starting_structure": "a calculated one, made by putting other elements into a structure from the Materials Project or the Crystallography Open Database and relaxing it with the learned potential PET-OMat"}, "ground_state": {"method": "r²SCAN", "program": "dft", "energy_above_hull_meV_per_atom": 15, "magnetic_order": "none"}, "notes_on_the_results": {"notes": ["The free electrons' plasma energy is 5.86 eV (5.9 across c and 5.7 along c). The mean ε₁ first rises through zero at 4.88 eV, but with an ε₂ of 6.1 that is too damped to count as a plasmon. The mean ε has no plasmon up to 24 eV.", "The mean ε₂ of the transitions between bands is already over 1 at 0.3 eV, the lowest energy that is looked at, so no onset is given.", "The absorption of a small sphere of it in water has no strong, clear peak between 0.5 and 5 eV, but rises to 66 μm² per μm³ by 5 eV. The sphere's plasmon needs ε₁ near −3.5 and a small ε₂.", "From 5.98 eV to 6.50 eV, ε₁ is negative for one polarisation and positive for another, and that is the widest of several such stretches. But to count as hyperbolic it has to be larger in size than ε₂ in both, and no such range is 0.05 eV wide. Within that stretch it comes nearest at 6.33 eV, where ε is −0.81 + 5.6i across c and 0.89 + 6.2i along c.", "The remaining notes are on the crystal's structure and ground state.", "Another structure of this formula, one built by analogy with a form of LiPd₃Sb, in space group P-1, lies 8 meV per atom below the crystal."]}, "run_times": {"this_property": ["r²SCAN single point with independent-particle optics (5 atoms, 768 k-points, 384-point k-mesh for the optics, 91 bands, k·p interpolation between the k-points): 73 s on 4 vCPUs (AMD EPYC)."]}}